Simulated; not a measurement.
{"formula": "KCrO3(IO3)", "space_group": "P2_1/c", "property": "band gap", "method": {"name": "HSE06, without phonons or spin–orbit coupling, but for the values that name the coupling", "program": "dft", "known_error": "We have no test on chromates, and in our tests on 35 oxides of other early transition metals with wide gaps, HSE06 lay 1.0 eV above the measured edge of absorption on average."}, "notes": ["The chromate ion also absorbs light below this gap, by an excitation within the ion, so the gap is no edge of absorption.", "HSE06's band edges were sought on its k-mesh, at points where the ground state's bands lie at or near their edges, and where its own levels pointed to a narrower gap. So a place that symmetry doesn't fix is usually taken from those bands, and is only rough.", "The change that spin–orbit coupling makes to the gap is from HSE06 made self-consistent with it.", "Coordinates of k are in the reciprocal axes of the conventional cell."], "values": {"band_gap_eV": 4.14, "gap_type": "indirect, but nearly direct", "valence_top_at": "near k = (0.5, 0.23, 0)", "conduction_bottom_at": "Γ", "least_direct_gap_eV": 4.16, "least_direct_gap_at": "near k = (0.17, 0, 0.08)", "band_gap_with_spin_orbit_eV": 4.13, "least_direct_gap_with_spin_orbit_eV": 4.14}, "structure": {"cell": {"a": 8.964, "b": 4.61, "c": 13.905, "beta": 106.79}, "sites": [["K", "4e", 0.0918, 0.092, 0.1667], ["Cr", "4e", 0.2215, 0.527, 0.9747], ["I", "4e", 0.4296, 0.6499, 0.3375], ["O", "4e", 0.1216, 0.0948, 0.3675], ["O", "4e", 0.1161, 0.756, 0.5163], ["O", "4e", 0.2354, 0.5863, 0.2625], ["O", "4e", 0.2871, 0.2319, 0.554], ["O", "4e", 0.3841, 0.7262, 0.9585], ["O", "4e", 0.4511, 0.0152, 0.2927]], "relaxed_in": "r²SCAN+rVV10", "starting_structure": "a calculated one from the Materials Project"}, "ground_state": {"method": "r²SCAN+rVV10", "program": "dft", "energy_above_hull_meV_per_atom": 4, "band_gap_eV": 2.98, "band_gap_with_spin_orbit_eV": 2.97, "magnetic_order": "none"}, "run_times": {"this_property": ["HSE06 single point with band energies, 2 runs (36 atoms): 19 s (8 k-points, bands at 2 k-points) and 30 s (18 k-points, bands at 8 k-points) on 16 vCPUs (AMD EPYC).", "HSE06+SOC single point with band energies (36 atoms, 8 k-points, bands at 2 k-points): 3.0 min on 32 vCPUs (Intel Xeon).", "Together these used 1.8 vCPU-hours."]}}